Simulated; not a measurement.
{"formula": "Mg5Zn4Al4", "space_group": "I4/m", "property": "electric field gradients and quadrupole couplings", "method": {"name": "r²SCAN", "program": "dft", "known_error": "In our tests on 74 crystals, 83 quadrupole couplings of various elements lay typically 10% from the measured ones, and within 25% four times in five, though small ones can be far off."}, "notes": ["The gradients are for atoms at rest. Vzz is the tensor's principal value of largest size. A coupling is the size of eQVzz/h, for the isotope's tabulated quadrupole moment Q (Stone, IAEA, INDC(NDS)-0833, 2021). A site's number counts its element's sites in the structure's order."], "caution": "Some of these results are doubtful; see the notes after them.", "values": {"sites": {"Mg1": {"Vzz_1e21_V_per_m2": 1.63, "asymmetry": 0.0, "isotope": "25Mg", "quadrupole_coupling_size_MHz": 7.82, "highest_NQR_line_MHz": 2.35}, "Mg2": {"Vzz_1e21_V_per_m2": 0.25, "asymmetry": 0.72, "isotope": "25Mg", "quadrupole_coupling_size_MHz": 1.18, "highest_NQR_line_MHz": 0.328}, "Zn": {"Vzz_1e21_V_per_m2": 0.86, "asymmetry": 0.22, "isotope": "67Zn", "quadrupole_coupling_size_MHz": 2.55, "highest_NQR_line_MHz": 0.757}, "Al": {"Vzz_1e21_V_per_m2": 0.88, "asymmetry": 0.33, "Vzz_axis": "at right angles to c", "isotope": "27Al", "quadrupole_coupling_size_MHz": 3.1, "highest_NQR_line_MHz": 0.912}}}, "structure": {"cell": {"a": 10.883, "c": 3.97}, "sites": [["Mg", "2a", 0, 0, 0], ["Mg", "8h", 0.2968, 0.3683, 0], ["Zn", "8h", 0.0594, 0.2439, 0], ["Al", "8h", 0.105, 0.5805, 0]], "relaxed_in": "r²SCAN", "starting_structure": "a calculated one from the Alexandria database"}, "ground_state": {"method": "r²SCAN", "program": "dft", "energy_above_hull_meV_per_atom": 54, "magnetic_order": "none"}, "notes_on_the_results": {"notes": ["By Löwdin's projections, Al's p orbital along the axis of Vzz holds 0.95 electrons, and the two across it 0.97 each on average. These counts move charge from anions to cations, so they compare only between sites with like neighbours, and to about 0.03 electron. In our tests an imbalance of under 0.2 electron followed the gradient poorly.", "At Mg1, Mg2 and Zn, a coarser mesh of k-points may change the gradient by up to a quarter, or by 0.04 × 10²¹ V/m² where it is small."]}, "run_times": {"this_property": ["r²SCAN single point with electric field gradients, 2 runs (13 atoms): 7 s (375 k-points) and 11 s (1,029 k-points) on 16 vCPUs (AMD EPYC).", "r²SCAN single point (13 atoms, 375 k-points): 8 s on 16 vCPUs (AMD EPYC).", "Together these used 6.9 vCPU-minutes."]}}